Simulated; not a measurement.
{"formula": "TiV2Pt9", "space_group": "P4/mmm", "property": "electric field gradients and quadrupole couplings", "method": {"name": "r²SCAN", "program": "dft", "known_error": "These runs use the DFT code's usual PAW data, as the ground state did."}, "notes": ["The gradients are for atoms at rest. Vzz is the tensor's principal value of largest size. A coupling is the size of eQVzz/h, for the isotope's tabulated quadrupole moment Q (Stone, IAEA, INDC(NDS)-0833, 2021). A site's number counts its element's sites in the structure's order.", "Spin–orbit coupling is left out, which can move the gradients at and beside Pt. In our tests it moved some heavy elements' by next to nothing, and Bi's in Bi₂Se₃ by over half.", "The gradients are those of the magnetic state, whose order, uneven filling of the orbitals or slight distortion can give a site a gradient or an asymmetry that the structure's symmetry forbids. Where it makes a site's atoms differ, the largest is given. An NQR line leaves out the hyperfine field of that order, which would split it.", "The remaining notes are on the crystal's structure and ground state.", "r²SCAN can give a metal moments that are too large, or that the real one lacks, and can choose the wrong order."], "caution": "Some of these results are doubtful; see the notes after them.", "structure": {"cell": {"a": 3.908, "c": 11.727}, "sites": [["Ti", "1a", 0, 0, 0], ["V", "2g", 0, 0, 0.3356], ["Pt", "1c", 0.5, 0.5, 0], ["Pt", "2e", 0, 0.5, 0.5], ["Pt", "2h", 0.5, 0.5, 0.3332], ["Pt", "4i", 0, 0.5, 0.1661]], "relaxed_in": "r²SCAN", "starting_structure": "a calculated one from the Alexandria database"}, "values": {"sites": {"Ti": {"Vzz_1e21_V_per_m2": -0.27, "asymmetry": 0.0, "isotope": "49Ti", "quadrupole_coupling_size_MHz": 1.6, "highest_NQR_line_MHz": 0.343}, "V": {"Vzz_1e21_V_per_m2": 0.3, "asymmetry": 0.0, "isotope": "51V", "quadrupole_coupling_size_MHz": 0.377, "highest_NQR_line_MHz": 0.081}, "Pt1": {"Vzz_1e21_V_per_m2": -7.14, "asymmetry": 0.0, "Vzz_axis": "along c"}, "Pt2": {"Vzz_1e21_V_per_m2": -2.84, "asymmetry": 0.05, "Vzz_axis": "at right angles to c"}, "Pt3": {"Vzz_1e21_V_per_m2": -3.27, "asymmetry": 0.0, "Vzz_axis": "along c"}, "Pt4": {"Vzz_1e21_V_per_m2": -5.31, "asymmetry": 0.01, "Vzz_axis": "at right angles to c"}}}, "ground_state": {"method": "r²SCAN", "program": "dft", "energy_above_hull_meV_per_atom": 0, "magnetic_order": "ferromagnetic"}, "notes_on_the_results": {"notes": ["By Löwdin's projections in the DFT code, Pt1's d orbitals hold 8.95 electrons, and dxy + dx²−y² − (dxz + dyz)/2 − dz² is +0.02, with z along the axis of Vzz; Pt3's d orbitals hold 8.97 electrons, and dxy + dx²−y² − (dxz + dyz)/2 − dz² is +0.06, with z along the axis of Vzz; Pt4's d orbitals hold 8.96 electrons, and dxy + dx²−y² − (dxz + dyz)/2 − dz² is +0.04, with z along the axis of Vzz. These counts move charge from anions to cations, so they compare only between sites with like neighbours, and to about 0.03 electron. A positive imbalance makes Vzz more positive, but uneven p orbitals, which aren't counted, often outweigh it.", "The gradient at Pt1, Pt2, Pt3 and Pt4 is what is left of large parts that cancel.", "At Ti and V, a coarser mesh of k-points may change the gradient by up to a quarter, or by 0.04 × 10²¹ V/m² where it is small.", "We haven't compared a gradient at Pt1, Pt2, Pt3 and Pt4 with measurement, so the known error doesn't cover it."]}, "run_times": {"this_property": ["r²SCAN single point with electric field gradients (12 atoms, 1,024 k-points, spin-polarised): 1.8 min on 16 vCPUs (Intel Xeon).", "r²SCAN single point with electric field gradients on a coarser k-mesh as a check (12 atoms, 486 k-points, spin-polarised): 2.1 min on 4 vCPUs (Intel Xeon).", "r²SCAN single point (12 atoms, 648 k-points, spin-polarised): 48 s on 16 vCPUs (AMD EPYC).", "Together these used 49 vCPU-minutes."]}}